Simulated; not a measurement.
{"formula": "La2Ti3VO10", "space_group": "C222", "property": "phonon spectrum", "method": {"name": "harmonic phonons by finite displacements in r²SCAN+U", "program": "Our DFT code for the forces and phonopy 4.13 for the interpolation, with our own scripts for the force constants and sums", "known_error": "In our tests of r²SCAN, 11 of 136 crystals with a measured structure had an imaginary mode, and in 7 crystals whose lowest mode was at 20i to 73i cm⁻¹, VASP's lay within 9 cm⁻¹ of it."}, "notes": ["The force constants are from frozen waves at 6 distinct wavevectors, on a superlattice that is at least 11 Å across.", "The electrons are smeared by 0.15 eV, which weakens any anomaly that comes from the Fermi surface.", "The zone's boundary is listed only where a wave doubles the cell.", "r²SCAN can invent an imaginary mode in a magnetic metal: in our test it gave a stable ferromagnet (hcp Co) a large one, in two programs.", "The k-points can move a metal's low modes far: in our tests a denser mesh raised one by half in one metal, and made a large imaginary one real in another.", "The dispersion's lines are in the reciprocal axes of the conventional cell, and run from Γ up to the wave that doubles the primitive cell. A point with * is interpolated, which is least sure for the lowest branches, and can make a real mode imaginary. Only the lowest and the highest modes are listed, and … stands for the rest.", "A negative frequency is an imaginary one.", "Wavevectors q are in the reciprocal axes of the conventional cell. After ≡ comes the shortest equivalent one.", "The remaining notes are on the crystal's structure and ground state.", "r²SCAN+U can choose the wrong magnetic order, or give one to a crystal that really has none.", "With a U, an order of the d orbitals can distort a crystal far more than it really does."], "caution": "Some of these results are doubtful; see the notes after them.", "values": {"has_imaginary_modes": true, "most_imaginary_frequency_cm-1": -105, "most_imaginary_at": "Γ", "highest_frequency_cm-1": 710, "optical_frequencies_at_gamma_cm-1": [-105, -39, 63, 70, 93, 96, 97, 100, 113, 115, 119, 121, 123, 132, 140, 142, 147, 152, 154, 157, 165, 170, 173, 190, 191, 197, 198, 207, 209, 216, 222, 244, 247, 250, 260, 267, 272, 285, 286, 292, 297, 305, 305, 313, 316, 327, 328, 335, 337, 337, 338, 345, 349, 350, 376, 388, 389, 396, 407, 414, 420, 436, 437, 440, 446, 452, 453, 458, 473, 483, 488, 494, 498, 519, 523, 526, 531, 545, 558, 566, 567, 571, 571, 575, 577, 624, 625, 637, 640, 657, 704, 705, 709], "frequencies_at_zone_boundary_cm-1": {"q = (1, 0, 0) ≡ (0, 1, 0)": [-105, 24, 36, 38, 55, 57, 66, 91, 91, 93, 100, 110, 111, 114, 120, 122, 126, 139, 143, 147, 150, 154, 163, 170, 170, 172, 176, 192, 192, 198, 203, 218, 218, 230, 247, 248, 252, 257, 264, 278, 280, 290, 291, 298, 308, 310, 311, 312, 325, 327, 334, 335, 338, 340, 346, 350, 363, 385, 387, 388, 396, 412, 415, 420, 428, 437, 439, 442, 448, 452, 459, 473, 484, 489, 495, 498, 519, 524, 524, 531, 545, 558, 567, 567, 570, 572, 575, 599, 600, 624, 636, 640, 655, 705, 707, 709], "q = (1/2, 1/2, 1/2)": [64, 64, 86, 86, 90, 90, 93, 93, 100, 102, 106, 107, 120, 123, 140, 140, 146, 149, 159, 161, 178, 179, 186, 194, 194, 206, 211, 215, 220, 222, 229, 241, 242, 251, 253, 254, 259, 262, 263, 270, 275, 281, 285, 295, 297, 302, 305, 306, 310, 311, 318, 321, 334, 335, 351, 353, 356, 357, 364, 364, 374, 377, 393, 396, 405, 406, 417, 422, 435, 438, 440, 441, 480, 483, 499, 501, 509, 510, 521, 523, 530, 531, 550, 556, 557, 559, 561, 584, 595, 605, 611, 615, 650, 667, 672, 682], "q = (1/2, 1/2, 0)": [70, 74, 75, 75, 88, 89, 89, 90, 94, 95, 104, 105, 122, 128, 142, 143, 150, 152, 155, 161, 164, 173, 179, 182, 187, 190, 202, 209, 214, 217, 222, 229, 237, 249, 255, 262, 270, 273, 275, 277, 278, 288, 295, 298, 302, 307, 309, 315, 320, 327, 328, 333, 335, 335, 343, 350, 353, 357, 358, 360, 366, 373, 400, 402, 402, 405, 409, 416, 429, 430, 458, 458, 476, 477, 498, 498, 528, 528, 537, 539, 549, 553, 553, 563, 567, 570, 571, 594, 600, 601, 617, 627, 657, 658, 661, 693], "q = (0, 0, 1/2)": [73, 78, 80, 84, 89, 95, 97, 98, 98, 105, 106, 107, 113, 117, 140, 153, 156, 161, 168, 170, 176, 180, 183, 203, 203, 206, 207, 210, 220, 224, 225, 237, 237, 249, 255, 263, 267, 277, 278, 279, 280, 287, 290, 293, 300, 303, 305, 307, 319, 320, 328, 331, 336, 338, 349, 352, 360, 361, 363, 363, 369, 375, 395, 398, 407, 408, 410, 415, 421, 422, 430, 442, 477, 483, 492, 509, 515, 524, 532, 545, 545, 548, 553, 562, 563, 564, 573, 588, 591, 592, 619, 620, 647, 659, 664, 685], "q = (1, 0, 1/2) ≡ (0, 1, 1/2)": [75, 78, 80, 83, 91, 93, 96, 97, 99, 101, 106, 106, 119, 122, 140, 146, 153, 162, 164, 169, 176, 182, 183, 196, 204, 204, 207, 219, 225, 231, 233, 238, 243, 245, 250, 256, 261, 268, 278, 279, 281, 286, 290, 293, 294, 296, 300, 316, 322, 326, 330, 333, 338, 338, 352, 352, 354, 358, 367, 369, 370, 380, 396, 398, 402, 409, 413, 414, 418, 420, 430, 443, 477, 484, 492, 507, 516, 523, 535, 543, 545, 552, 552, 559, 564, 572, 576, 580, 592, 592, 610, 617, 650, 659, 664, 687]}, "dispersion_cm-1": {"(ζ, 0, 0)": {"ζ = 0": [-105, -39, 0, 0, 0, 63, 70, 93, 96, 97, 100, 113, 115, 119, 121, 123, 132, "…", 640, 657, 704, 705, 709], "ζ = 1/2*": [70, 74, 74, 76, 88, 88, 89, 90, 93, 95, 104, 105, 122, 128, 141, 144, "…", 627, 656, 659, 660, 693], "ζ = 1": [-105, 24, 36, 38, 55, 57, 66, 91, 91, 93, 100, 110, 111, 114, 120, "…", 640, 655, 705, 707, 709]}, "(0, ζ, 0)": {"ζ = 0": [-105, -39, 0, 0, 0, 63, 70, 93, 96, 97, 100, 113, 115, 119, 121, 123, 132, "…", 640, 657, 704, 705, 709], "ζ = 1/2*": [-105, -23, 23, 24, 40, 60, 65, 93, 94, 100, 101, 106, 114, 119, 121, "…", 640, 656, 705, 706, 709], "ζ = 1": [-105, 24, 36, 38, 55, 57, 66, 91, 91, 93, 100, 110, 111, 114, 120, "…", 640, 655, 705, 707, 709]}, "(0, 0, ζ)": {"ζ = 0": [-105, -39, 0, 0, 0, 63, 70, 93, 96, 97, 100, 113, 115, 119, 121, 123, 132, "…", 640, 657, 704, 705, 709], "ζ = 1/4*": [30, 48, 57, 65, 78, 85, 86, 92, 94, 98, 100, 107, 116, 119, 136, "…", 633, 653, 675, 682, 696], "ζ = 1/2": [73, 78, 80, 84, 89, 95, 97, 98, 98, 105, 106, 107, 113, 117, 140, 153, "…", 620, 647, 659, 664, 685]}}, "density_of_states": {"bin_width_cm-1": 40, "percent_of_modes": [0, 3, 10, 6, 8, 7, 8, 9, 8, 7, 7, 3, 5, 6, 6, 3, 3, 1], "percent_imaginary": 0.2}, "mean_frequency_cm-1": null, "zero_point_energy_meV_per_atom": null, "vibrational_entropy_J_per_K_mol_atoms": null, "isochoric_heat_capacity_J_per_K_mol_atoms": null}, "structure": {"cell": {"a": 5.569, "b": 24.585, "c": 5.551}, "sites": [["La", "8l", 0.2499, 0.1646, 0.7521], ["Ti", "4k", 0.25, 0.25, 0.2479], ["Ti", "8l", 0.243, 0.0858, 0.2506], ["V", "2a", 0, 0, 0], ["V", "2c", 0.5, 0, 0.5], ["O", "4g", 0, 0.0871, 0], ["O", "4g", 0, 0.2595, 0], ["O", "4g", 0, 0.3931, 0], ["O", "4h", 0, 0.099, 0.5], ["O", "4h", 0, 0.2624, 0.5], ["O", "4h", 0, 0.406, 0.5], ["O", "8l", 0.1965, 0.1726, 0.2391], ["O", "8l", 0.2431, 0.488, 0.2533]], "relaxed_in": "r²SCAN+U (U = 1.4 eV on Ti and 1 eV on V)", "starting_structure": "a calculated one from the Alexandria database"}, "ground_state": {"method": "r²SCAN+U", "program": "our DFT code", "energy_above_hull_meV_per_atom": 68, "magnetic_order": "ferromagnetic", "kind_of_order_is_decided_in_this_method": false}, "notes_on_the_results": {"notes": ["The imaginary modes weren't calculated again with more k-points, although too few can make one where the bands are steep.", "There are imaginary modes at 2 of the 6 wavevectors that were calculated. The lowest calculated mode is 105i cm⁻¹ at Γ. It has 96% of its kinetic energy on O. O moves furthest. So the crystal, as calculated, would distort at 0 K, unless zero-point motion prevents it. Heat can make such a structure stable, which harmonic phonons can't show.", "The sums over the modes don't count as values, since they need every mode to be real. With every imaginary mode, which is 0.2% of all, taken as a real one of the same size, the sums over the zone give a mean frequency of 331 cm⁻¹, a zero-point energy of 61.6 meV per atom, and at 298 K an entropy of 20.5 and a heat capacity of 19.7 J/(K·mol of atoms). The lowest gap in the spectrum runs from 640 to 647 cm⁻¹.", "It's calculated as a metal, without LO–TO splitting, so if the real crystal has a gap, the top of each band of modes may be too low.", "The forces are those of its calculated ferromagnetic order at 0 K.", "Its d or f orbitals are ordered, and how its modes split depends on which of their states the search found.", "The remaining notes are on the crystal's structure and ground state.", "The crystal's relaxation began in space group I-4m2 with 16 atoms in the primitive cell, and didn't keep that symmetry.", "The magnetic order is undecided, since an order that lay near or below parallel spins in rougher runs has no final run on this structure.", "The crystal comes out as a metal with its U, which suits insulators: a U favours moments, and an order of charges or orbitals that would open a gap can be missed."]}, "run_times": {"this_property": ["Our DFT code, r²SCAN+U single point, 231 runs (spin-polarised): from 1.9 min (32 atoms, 160 k-points) to 17 min (64 atoms, 80 k-points) on 16 vCPUs, summing to 33 h.", "phonopy, phonon spectrum and thermal properties from given force constants (32 atoms): 3 s on 4 vCPUs (Intel Xeon).", "phonopy, phonon density of states from given force constants (32 atoms): 2 s on 4 vCPUs (Intel Xeon).", "phonopy, phonon dispersion from given force constants (32 atoms): 1 s on 4 vCPUs (Intel Xeon).", "Together these used 531 vCPU-hours."]}}